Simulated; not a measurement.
{"formula": "VO(PO4)", "space_group": "P4/n", "property": "Bader charges", "method": {"name": "r²SCAN+rVV10, with Bader's analysis of the density", "program": "our DFT code", "known_error": "In our tests on over 100 crystals, our DFT code's and VASP's mean charges of an element differed by 0.01 e in the median, and by about 0.3 e at most, in perchlorates, where our DFT code's match a calculation with all the electrons."}, "notes": ["Sites are numbered by element in the order of the structure's list, and are given only where an element's atoms differ by 0.05 e or more.", "A Bader charge is not an oxidation state: in a salt it's usually smaller, and in an alloy it also counts how the atoms share the space.", "Our own script averages the atoms' charges, and gives any maximum of the density on a bond between two like atoms of a non-metal or metalloid to those atoms.", "The remaining notes are on the crystal's structure and ground state.", "In our tests on thirteen oxides of pentavalent V, the gap in r²SCAN was from 13% narrower than the measured one to 30% wider, and more often wider."], "structure": {"origin_choice": 2, "cell": {"a": 6.006, "c": 4.243}, "sites": [["V", "2c", 0.25, 0.25, 0.2958], ["P", "2a", 0.25, 0.75, 0], ["O", "2c", 0.25, 0.25, 0.6671], ["O", "8g", 0.05, 0.6961, 0.7903]], "relaxed_in": "r²SCAN+rVV10", "starting_structure": "a calculated one from the Materials Project"}, "values": {"mean_charges_e": {"V": 2.38, "P": 3.92, "O": -1.26}, "charges_of_unlike_sites_e": {"O1": -0.72, "O2": -1.4}, "mean_basin_volumes_Å3": {"V": 6.6, "P": 2.7, "O": 13.4}}, "ground_state": {"method": "r²SCAN+rVV10", "program": "our DFT code", "energy_above_hull_meV_per_atom": 0, "magnetic_order": "none"}, "notes_on_the_results": {"notes": ["The remaining notes are on the crystal's structure and ground state.", "The crystal's relaxation began in space group P-1 with 14 atoms in the primitive cell, and ended within 0.03 Å of the higher symmetry of space group P4/n."]}, "run_times": {"this_property": ["Our DFT code, r²SCAN+rVV10 single point with Bader charges (14 atoms, 216 k-points): 45 s on 4 vCPUs (Intel Xeon)."]}}